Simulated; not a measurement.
{"formula": "Rb2ZrBr4F2", "space_group": "C2/m", "property": "Bader charges", "method": {"name": "r²SCAN+rVV10, with Bader's analysis of the density", "program": "our DFT code", "known_error": "In our tests on over 100 crystals, our DFT code's and VASP's mean charges of an element differed by 0.01 e in the median, and by about 0.3 e at most, in perchlorates, where our DFT code's match a calculation with all the electrons."}, "notes": ["A Bader charge is not an oxidation state: in a salt it's usually smaller, and in an alloy it also counts how the atoms share the space.", "Our own script averages the atoms' charges, and gives any maximum of the density on a bond between two like atoms of a non-metal or metalloid to those atoms.", "The remaining notes are on the crystal's structure and ground state.", "The gap of a halide in r²SCAN+rVV10 is typically 25 to 35% too narrow, by our tests."], "values": {"mean_charges_e": {"Rb": 0.87, "Zr": 2.51, "Br": -0.68, "F": -0.76}, "mean_basin_volumes_Å3": {"Rb": 27.7, "Zr": 11.6, "Br": 39.6, "F": 18.2}}, "structure": {"cell": {"a": 9.557, "b": 10.389, "c": 6.994, "beta": 130.44}, "sites": [["Rb", "4g", 0, 0.2058, 0], ["Zr", "2c", 0, 0, 0.5], ["Br", "4h", 0, 0.2555, 0.5], ["Br", "4i", 0.2977, 0, 0.9809], ["F", "4i", 0.1387, 0, 0.3793]], "relaxed_in": "r²SCAN+rVV10", "starting_structure": "a calculated one, made by putting other elements into a structure from the Materials Project or the Crystallography Open Database and relaxing it with the learned potential PET-OMat"}, "ground_state": {"method": "r²SCAN+rVV10", "program": "our DFT code", "energy_above_hull_meV_per_atom": 45, "magnetic_order": "none"}, "run_times": {"this_property": ["Our DFT code, r²SCAN+rVV10 single point with Bader charges (9 atoms, 150 k-points): 22 s on 4 vCPUs (Intel Xeon)."]}}